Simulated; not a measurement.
{"formula": "USiO4", "space_group": "I4_1/amd", "property": "effective masses", "method": {"name": "r²SCAN+U without spin–orbit coupling or phonons, as the bare bands' conductivity masses, averaged over each edge's carriers at 300 K", "program": "The DFT code and BoltzTraP2 26.3.1"}, "notes": ["A carrier's mass is the harmonic mean over directions.", "The distance to the next band is the least at one k-point, among the states within 0.1 eV of the edge.", "The masses are averaged over magnetic domains.", "The moments are held in their order, which a real crystal may have lost at 300 K. Another order, even of nearly the same energy, can halve or double a heavy mass.", "Values are capped at 50 mₑ. A heavier mass is only rough, and the interpolation's noise can make it far too light.", "These masses can depend strongly on the U, and with the same U two codes differed by a quarter in one of our tests. Real carriers in such a crystal may hop as small polarons, which are left out.", "In reality an actinide's 5f bands are much changed by spin–orbit coupling and by correlation, which are left out, so the figures for any edge that is made of them are only a rough guide.", "Coordinates of k are in the reciprocal axes of the conventional cell.", "The remaining notes are on the crystal's structure and ground state.", "The ground state's moments on uranium are the spins alone, without the orbital moments that spin–orbit coupling brings. The real moments on uranium, and their order, may be quite different, or they may vanish.", "In our tests on UO₂, CeO₂ and CeF₃, the gap in r²SCAN+U was about 1 to 3 eV too narrow (against the measured gaps in Chen and Kaltsoyannis, J. Phys. Chem. C 126, 11426, 2022; Lukens et al., Chemical Science, 2023; and Itoh et al., Journal of Luminescence, 2009).", "With spin–orbit coupling a gap in r²SCAN+U is usually too narrow, so it needn't be nearer the real one than the gap without.", "r²SCAN+U can choose the wrong magnetic order, or give one to a crystal that really has none."], "caution": "Some of these results are doubtful; see the notes after them.", "values": {"electron_mass_mₑ": 11, "electron_masses_by_direction_mₑ": {"in the ab plane": 8.4, "along c": 38}, "electron_density_of_states_mass_mₑ": 16, "effective_density_of_conduction_states_at_300_K_per_cm3": 1.5e+21, "conduction_bottom_at": "near k = (0.57, 0, 0.13)", "distance_to_the_next_conduction_band_of_its_spin_eV": 0.02, "hole_mass_mₑ": 14, "hole_masses_by_direction_mₑ": {"in the ab plane": 9.9, "along c": "over 50"}, "hole_density_of_states_mass_mₑ": 18, "effective_density_of_valence_states_at_300_K_per_cm3": 1.9e+21, "valence_top_at": "zone-boundary point k = (0.5, 0.5, 0)", "distance_to_the_next_valence_band_of_its_spin_eV": 0.15}, "structure": {"origin_choice": 2, "cell": {"a": 6.989, "c": 6.286}, "sites": [["U", "4a", 0, 0.75, 0.125], ["Si", "4b", 0, 0.25, 0.375], ["O", "16h", 0, 0.0698, 0.209]], "relaxed_in": "r²SCAN+U (U = 1 eV on uranium)", "starting_structure": "a measured one from the Crystallography Open Database"}, "ground_state": {"method": "r²SCAN+U", "program": "dft", "energy_above_hull_meV_per_atom": 0, "magnetic_order": "antiferromagnetic"}, "notes_on_the_results": {"notes": ["The conduction band comes within 0.02 eV of its bottom at a point near k = (0.58, 0, 0.15) too.", "Holes, whose edge lies at the zone-boundary point k = (0.5, 0.5, 0): 9.94 mₑ in the ab plane and 61 along c, with a harmonic mean of 13.8. Their density-of-states mass, with all bands and valleys, is 17.7 mₑ. At the edge's own wavevector, the next band of its spin lies 0.27 eV lower. Among the states within 0.1 eV of the edge, that vertical distance falls to about 0.15 eV.", "The gap of these bands, 1.68 eV, is well under HSE06's, 3.15, so their edges may be other states than the real ones, or have other shapes."], "on_the_method": {"known_error": "We have no test on magnets or on bands as narrow as its electrons' and holes', whose masses depend strongly on the functional and the U, and whose real carriers often hop as small polarons."}}, "run_times": {"this_property": ["r²SCAN+U single point with band energies, 6 runs (12 atoms, 256 k-points, spin-polarised): from 48 s (bands at 32 k-points) to 91 s (bands at 302 k-points) on 16 vCPUs (AMD EPYC), summing to 7.0 min.", "BoltzTraP2, band interpolation and Boltzmann transport (12 atoms, 10 bands, 394 irreducible k-points): 11 s on 4 vCPUs (Intel Xeon).", "Together these used 1.9 vCPU-hours."]}}